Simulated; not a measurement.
{"formula": "Cu3GeO2(PO4)2", "space_group": "P2_1/m", "property": "altermagnetism and spin splitting", "method": {"name": "r²SCAN", "program": "dft", "known_error": "Its classing of a given order agreed with a second analysis for all 137 antiferromagnets in our tests, so it is as sure as the calculated order and structure."}, "notes": ["The remaining notes are on the crystal's structure and ground state.", "r²SCAN can choose the wrong magnetic order, or give one to a crystal that really has none."], "caution": "The crystal's structure or ground state is in some doubt; see the notes after the results.", "values": {"is_altermagnet": false, "largest_spin_moment_within_a_sphere_μB": 0.7, "best_other_order_less_best_altermagnet_meV_per_magnetic_atom": -5.9}, "structure": {"cell": {"a": 4.665, "b": 8.295, "c": 9.607, "beta": 104.33}, "sites": [["Cu", "2a", 0, 0, 0], ["Cu", "4f", 0.0562, 0.0656, 0.3326], ["Ge", "2e", 0.313, 0.25, 0.8235], ["P", "2e", 0.5032, 0.25, 0.1323], ["P", "2e", 0.5927, 0.25, 0.5464], ["O", "2e", 0.2967, 0.25, 0.43], ["O", "2e", 0.52, 0.25, 0.6966], ["O", "2e", 0.605, 0.25, 0.9859], ["O", "2e", 0.7947, 0.25, 0.2501], ["O", "4f", 0.1129, 0.0749, 0.8271], ["O", "4f", 0.232, 0.5984, 0.4657], ["O", "4f", 0.325, 0.0978, 0.1387]], "relaxed_in": "r²SCAN", "starting_structure": "a calculated one from the Materials Project"}, "ground_state": {"method": "r²SCAN", "program": "dft", "energy_above_hull_meV_per_atom": 17, "magnetic_order": "antiferromagnetic"}, "notes_on_the_results": {"notes": ["In the calculated order, spins are opposed in all of the Cu2–Cu2 pairs at 3.06 Å and in all of the Cu1–Cu2 pairs at 3.19 Å. An element's sites are numbered as they come in the structure. The real crystal's pattern can be another.", "It isn't an altermagnet, since a translation takes one spin's atoms to the other's, which makes the two spins' bands the same at every k-point. Of the orders that were searched, the best altermagnet lies 5.9 meV per Cu higher. That compares the best order of each sort on the structure and k-points of the search's rougher runs, and so leaves out what each gains by relaxing.", "The remaining notes are on the crystal's structure and ground state.", "Without a U, the gap in r²SCAN of a compound with moments on an open d shell can be several times too narrow."]}}